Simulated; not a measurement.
{"formula": "EuMnNH2", "space_group": "P4/mmm", "property": "Mössbauer parameters", "of": {"nucleus": "151Eu"}, "method": {"name": "r²SCAN", "program": "dft", "known_error": "In our tests its isomer shifts missed 26 measured ones by 1.3 mm/s on average, of a range of 14."}, "notes": ["The parameters are for atoms at rest. Velocities are for the γ ray of 21.54 keV. The coupling is eQVzz, for the ground level's tabulated quadrupole moment Q of +903 mb (Stone, IAEA, INDC(NDS)-0833, 2021).", "The isomer shift is against EuF₃, from the density at the nucleus by a straight line that is fitted to the measured shifts of 26 sites. It spreads the shifts of Eu(II) about half as widely again as they are measured. For Eu(III) it has held only in oxides and a fluoride. Beside Cl and Br, r²SCAN left that ion partly divalent, and its shift 4 mm/s too low. We haven't compared this nucleus's calculated couplings with measured ones.", "Spin–orbit coupling is left out, which can move the gradients at and beside Eu. In our tests it moved some heavy elements' by next to nothing, and Bi's in Bi₂Se₃ by over half.", "The gradients are those of the magnetic state, whose order, uneven filling of the orbitals or slight distortion can give a site a gradient or an asymmetry that the structure's symmetry forbids.", "In a metal, Eu that is really trivalent or of intermediate valence can come out too nearly divalent, with a shift that is several mm/s too low.", "The remaining notes are on the crystal's structure and ground state.", "r²SCAN can make the volume of a compound of divalent Eu 5% too small.", "r²SCAN can give a metal moments that are too large, or that the real one lacks, and can choose the wrong order."], "caution": "The crystal's structure or ground state is in some doubt; see the notes after the results.", "values": {"sites": {"Eu": {"isomer_shift_mm_per_s": -7.1, "quadrupole_coupling_mm_per_s": null}}}, "structure": {"cell": {"a": 3.649, "c": 3.833}, "sites": [["Eu", "1a", 0, 0, 0], ["Mn", "1d", 0.5, 0.5, 0.5], ["N", "1c", 0.5, 0.5, 0], ["H", "2e", 0, 0.5, 0.5]], "relaxed_in": "r²SCAN", "starting_structure": "a calculated one, made by putting other elements into a structure from the Materials Project or the Crystallography Open Database and relaxing it with the learned potential PET-OMat"}, "ground_state": {"method": "r²SCAN", "program": "dft", "energy_above_hull_meV_per_atom": 0, "magnetic_order": "antiferromagnetic"}, "notes_on_the_results": {"notes": ["At Eu the calculation gives a quadrupole coupling eQVzz of +26.93 mm/s, from Vzz = +21.4 along c and η = 0, with Vzz in 10²¹ V/m².", "No quadrupole coupling is given as a value, since the f shell isn't half full, and this calculation can't be relied on for which of its orbitals are filled.", "No hyperfine field is given, since in our tests at Eu and Gd its contact part was 3 to 8 times the whole measured field.", "The remaining notes are on the crystal's structure and ground state.", "In its magnetic order, a distortion shifts atoms by up to 0.01 Å, which is averaged out in the structure that is given.", "r²SCAN puts europium's filled 4f states too high, which often closes a gap. In that functional the crystal's electrons nearly fill whole bands, so the real one may well be a semiconductor."]}, "run_times": {"this_property": ["r²SCAN single point with electric field gradients, 2 runs (20 atoms, spin-polarised): 26 s (490 k-points) and 54 s (972 k-points) on 16 vCPUs (Intel Xeon)."]}}